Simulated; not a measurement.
{"material": "amorphous SiO₂/largely crystalline HfO₂ with an oxide layer of 75% Ti and 25% Ce", "family": "dipole layers between amorphous silica and largely crystalline hafnia", "design": {"dopant": "Ti", "codopant": "Ce", "share": 25}, "added_cations_1e14_per_cm2": {"Ce": 1.81, "Ti": 5.44}, "method": "Learned potentials made this structure. NEP89 quenched the two films, and PET-MAD relaxed them, and then, with every mass set to 25 u, melted the middle of the stack at 5000 K, held it at 3200 K for 4.5 ps, cooled it to 1400 K in 9 ps and then to 100 K, and relaxed it. r²SCAN at 500 eV (PAW, Γ point, dipole correction) then relaxed it for up to 12 steps, towards 0.12 eV/Å. Atoms tagged 0 stayed where the potentials put them, and those tagged 2 moved as one body. The undoped stacks' and crystalline oxides' values were calculated beforehand in the DFT code, with the same PAW files. A threshold shift is the vacuum step of a blank, which is the same stack with a layer of HfO₂, less this stack's.", "check_against_measurements": "This method missed its check: for six elements, differences between mean shifts were 0.32 V off, where 0.25 was allowed and predicting no change gives 0.44. That supports a large change's direction, and not its size. The other quantities are unchecked. No measured shift was compared for Ce. Measured with Ti alone, in other stacks: about +0.25 V for 1 nm of its oxide (Maeng et al., Applied Physics Letters 96, 082905, 2010).", "limits": "There is no silicon channel, gate metal or fixed charge, and the layer was put at the interface by hand. The potentials have no explicit long-range electrostatics. PET-MAD's energies favour large dipoles more than r²SCAN's do, so it probably exaggerates differences between layers. The slab's free faces can set its gap. The melt's height is fixed by an assumed volume for each oxide, which the added thickness mostly repeats.", "note": "This is one small glass. Its step scatters from glass to glass by 0.6 to 1.2 V, depending on the layer, so only the mean of many is a prediction. A state's shares are as the DFT code divides it among the atoms, and another division would give other shares.", "zero_of_the_shifts": "The blank only adds HfO₂ to HfO₂, which should shift nothing, yet its vacuum step lies 0.26 ± 0.05 V from that of the stack with no layer, for an unknown cause. So the zero of these shifts is unsure by about that much, and those from the blank were mostly more negative than the measured ones.", "threshold_shift_of_all_cells_V": {"mean": -0.278, "standard_error": 0.061, "cells": 122, "mean_from_the_stack_with_no_layer": -0.015}, "r2SCAN": {"vacuum_step_hafnia_less_silica_eV": -1.747, "slab_gap_eV": 2.092, "highest_filled_state_shares": {"O": 0.94, "Si": 0.0, "Hf": 0.03, "Ti": 0.02, "Ce": 0.01}, "lowest_empty_state_shares": {"O": 0.04, "Si": 0.0, "Hf": 0.0, "Ti": 0.01, "Ce": 0.95}, "threshold_shift_V": 0.458, "largest_force_left_eV_per_angstrom": 0.109, "dopants": {"Ce": {"effective_coordination_number": 6.38, "oxygen_bond_angstrom": 2.281, "share_of_its_oxygens_on_Si": 0.14, "share_of_its_oxygens_on_Hf": 0.71}, "Ti": {"effective_coordination_number": 4.93, "oxygen_bond_angstrom": 1.933, "share_of_its_oxygens_on_Si": 0.11, "share_of_its_oxygens_on_Hf": 0.82}}, "Si_O_Si_bridges": 45, "oxygens_on_one_Si": 6, "O_O_bonds": 0}, "structure_from_the_learned_potentials": {"cell_angstrom": [10.5, 10.5, 29.0], "elements": "O O O Si O Si Si Si Si O O O Si O O Si O O Si O Si O O Si O Si O Si O Si O O O O O Si O O Si O Si O O O O O O Si O O O O O O O Si O Si Si Si Si O Si O O O O O Si O O O O Hf O Hf Hf O O O O O O O O O Hf Hf O O O Hf O Hf O O O O Hf O Hf O O O Hf O Hf Hf O O O O Hf Hf Hf O Hf Hf O Hf O O O Hf Hf Hf O O O Hf O Hf O O O O O O O O Hf O O O O O O O O Ti Ti O O Ce Ti O Ti Ti O O Ce O O Ti O O O O", "tags": "101001111001011111000011000010001111110101010010000100011110101101010100221221221222211121211122222122112111212212211112111122121221112121111222111111111111111111111111", "positions_angstrom": [[3.418, 3.125, 10.546], [8.64, 5.703, 7.559], [2.072, 9.795, 9.281], [5.654, 4.928, 6.749], [6.681, 10.021, 8.858], [5.885, 0.893, 9.143], [10.17, 5.851, 12.77], [0.948, 6.104, 10.186], [2.104, 3.393, 9.596], [6.353, 4.644, 8.195], [8.553, 8.902, 7.44], [1.16, 5.587, 13.272], [1.719, 0.686, 8.54], [5.022, 1.952, 12.283], [7.414, 6.371, 11.853], [8.848, 10.492, 11.575], [4.748, 0.301, 10.175], [10.204, 0.662, 12.15], [2.967, 1.622, 5.971], [2.766, 3.223, 5.66], [8.082, 9.222, 8.938], [2.188, 3.916, 8.028], [7.863, 7.846, 9.762], [0.927, 1.085, 13.177], [8.873, 7.211, 5.412], [7.969, 4.474, 8.406], [9.904, 9.843, 5.4], [2.728, 4.519, 6.613], [9.222, 4.558, 12.482], [0.227, 0.651, 5.941], [0.451, 7.987, 6.781], [4.494, 1.259, 5.477], [6.883, 3.689, 11.996], [8.97, 10.221, 9.936], [8.315, 4.596, 9.965], [2.747, 8.304, 9.388], [1.377, 1.928, 9.536], [6.105, 8.736, 11.57], [8.563, 2.838, 6.018], [2.294, 1.491, 12.349], [8.208, 5.837, 5.988], [6.556, 2.076, 10.013], [2.876, 1.287, 7.565], [3.299, 3.745, 13.226], [8.455, 3.114, 7.632], [5.592, 3.574, 5.884], [9.425, 6.704, 13.943], [9.53, 8.482, 6.227], [0.432, 0.506, 7.556], [6.58, 5.996, 5.941], [1.726, 0.815, 5.278], [1.988, 7.331, 10.444], [4.114, 5.325, 6.875], [0.811, 6.047, 8.567], [7.326, 1.817, 5.602], [7.489, 7.931, 11.347], [3.66, 9.353, 12.222], [3.506, 2.567, 12.106], [4.715, 9.364, 11.012], [1.43, 6.865, 7.315], [6.509, 2.149, 11.64], [1.761, 5.754, 6.164], [7.935, 4.814, 11.537], [10.269, 6.493, 11.245], [8.563, 4.352, 5.332], [0.983, 8.094, 15.633], [5.712, 1.647, 7.716], [4.275, 8.344, 9.832], [5.797, 2.002, 6.145], [8.541, 8.947, 12.122], [2.737, 7.598, 7.946], [9.898, 2.016, 5.637], [8.276, 2.981, 21.908], [9.75, 9.98, 23.293], [9.284, 9.682, 18.085], [9.752, 2.98, 23.293], [1.913, 8.23, 22.19], [6.878, 8.19, 20.122], [0.546, 4.728, 23.66], [3.026, 6.48, 21.905], [9.691, 6.756, 18.089], [5.747, 6.482, 21.711], [8.605, 1.232, 23.721], [3.354, 4.73, 23.719], [8.274, 6.483, 21.909], [8.996, 8.262, 16.103], [5.54, 2.966, 19.586], [7.775, 6.846, 15.128], [0.545, 8.231, 23.663], [3.414, 6.588, 14.254], [5.746, 9.98, 21.712], [5.414, 10.025, 19.629], [1.718, 6.421, 17.915], [0.466, 6.516, 19.632], [0.499, 2.98, 21.705], [5.794, 1.23, 23.668], [3.028, 2.98, 21.904], [8.605, 8.232, 23.722], [4.5, 2.979, 23.295], [6.85, 1.178, 19.934], [7.163, 1.232, 22.197], [3.352, 1.231, 23.718], [0.619, 2.298, 14.203], [4.318, 10.139, 15.004], [7.164, 4.731, 22.195], [3.391, 4.775, 16.057], [5.611, 6.429, 19.578], [0.211, 9.952, 19.603], [0.497, 9.979, 21.706], [6.926, 4.772, 20.023], [0.497, 6.481, 21.706], [8.606, 4.733, 23.72], [0.13, 6.387, 16.282], [7.161, 8.232, 22.198], [1.915, 4.729, 22.19], [9.656, 1.254, 19.573], [0.615, 2.504, 16.193], [3.055, 4.733, 18.256], [4.015, 10.21, 17.942], [4.497, 9.98, 23.296], [1.655, 8.236, 20.009], [1.688, 1.174, 19.836], [1.686, 4.805, 20.035], [8.223, 4.758, 18.199], [1.914, 1.231, 22.189], [9.75, 6.481, 23.292], [9.633, 4.717, 19.662], [5.794, 4.73, 23.665], [9.56, 3.084, 17.613], [4.497, 6.479, 23.295], [5.749, 2.98, 21.711], [4.698, 6.389, 15.837], [6.933, 3.171, 18.05], [3.584, 8.095, 16.567], [3.352, 8.23, 23.717], [4.372, 4.714, 19.861], [0.545, 1.231, 23.66], [9.522, 8.228, 20.033], [0.899, 4.615, 15.702], [6.708, 9.578, 18.111], [0.221, 2.99, 19.547], [3.025, 9.981, 21.906], [8.274, 9.981, 21.909], [5.793, 8.23, 23.67], [6.593, 0.674, 16.18], [9.896, 0.769, 16.201], [1.18, 10.233, 14.065], [8.708, 5.467, 16.251], [1.589, 3.183, 18.081], [10.376, 9.478, 16.37], [2.5, 4.92, 14.356], [1.329, 4.542, 10.459], [7.605, 0.988, 12.039], [2.866, 8.915, 14.169], [5.488, 9.785, 16.321], [4.313, 8.185, 19.469], [2.93, 8.515, 18.16], [8.192, 8.172, 18.693], [4.099, 2.915, 18.057], [4.348, 1.256, 19.846], [8.031, 1.157, 17.776], [7.174, 6.605, 18.19], [1.271, 9.509, 17.862], [2.951, 1.466, 18.307], [2.153, 1.296, 16.672], [6.157, 8.109, 15.672], [6.276, 5.603, 14.993], [4.625, 6.048, 17.837]]}, "structure_after_r2SCAN": {"cell_angstrom": [10.5, 10.5, 29.0], "elements": "O O O Si O Si Si Si Si O O O Si O O Si O O Si O Si O O Si O Si O Si O Si O O O O O Si O O Si O Si O O O O O O Si O O O O O O O Si O Si Si Si Si O Si O O O O O Si O O O O Hf O Hf Hf O O O O O O O O O Hf Hf O O O Hf O Hf O O O O Hf O Hf O O O Hf O Hf Hf O O O O Hf Hf Hf O Hf Hf O Hf O O O Hf Hf Hf O O O Hf O Hf O O O O O O O O Hf O O O O O O O O Ti Ti O O Ce Ti O Ti Ti O O Ce O O Ti O O O O", "tags": "101001111001011111000011000010001111110101010010000100011110101101010100221221221222211121211122222122112111212212211112111122121221112121111222111111111111111111111111", "positions_angstrom": [[3.545, 2.999, 10.401], [8.64, 5.703, 7.559], [2.116, 9.8, 9.279], [5.654, 4.928, 6.749], [6.681, 10.021, 8.858], [5.946, 0.927, 9.128], [10.393, 5.895, 12.671], [1.093, 6.096, 10.152], [2.17, 3.359, 9.568], [6.353, 4.644, 8.195], [8.553, 8.902, 7.44], [1.427, 5.703, 13.122], [1.719, 0.686, 8.54], [5.214, 1.89, 12.209], [7.526, 6.358, 11.846], [8.981, 10.433, 11.525], [4.795, 0.342, 10.138], [10.408, 0.503, 12.036], [2.967, 1.622, 5.971], [2.766, 3.223, 5.66], [8.082, 9.222, 8.938], [2.188, 3.916, 8.028], [7.886, 7.84, 9.747], [1.118, 0.998, 13.022], [8.873, 7.211, 5.412], [7.969, 4.474, 8.406], [9.904, 9.843, 5.4], [2.728, 4.519, 6.613], [9.42, 4.606, 12.443], [0.227, 0.651, 5.941], [0.451, 7.987, 6.781], [4.494, 1.259, 5.477], [7.082, 3.652, 12.022], [9.021, 10.197, 9.893], [8.37, 4.593, 9.955], [2.827, 8.322, 9.359], [1.378, 1.926, 9.546], [6.171, 8.732, 11.529], [8.563, 2.838, 6.018], [2.541, 1.304, 12.246], [8.208, 5.837, 5.988], [6.71, 2.053, 9.994], [2.876, 1.287, 7.565], [3.484, 3.665, 12.987], [8.455, 3.114, 7.632], [5.592, 3.574, 5.884], [9.744, 6.796, 13.848], [9.53, 8.482, 6.227], [0.432, 0.506, 7.556], [6.58, 5.996, 5.941], [1.726, 0.815, 5.278], [2.148, 7.306, 10.421], [4.114, 5.325, 6.875], [0.811, 6.047, 8.567], [7.326, 1.817, 5.602], [7.563, 7.908, 11.338], [3.691, 9.3, 11.977], [3.696, 2.428, 11.94], [4.836, 9.357, 10.853], [1.43, 6.865, 7.315], [6.714, 2.129, 11.621], [1.761, 5.754, 6.164], [8.085, 4.818, 11.544], [10.39, 6.525, 11.155], [8.563, 4.352, 5.332], [1.466, 8.022, 15.227], [5.712, 1.647, 7.716], [4.398, 8.37, 9.656], [5.797, 2.002, 6.145], [8.628, 8.916, 12.094], [2.737, 7.598, 7.946], [9.898, 2.016, 5.637], [9.111, 3.002, 21.427], [10.585, 10.0, 22.812], [9.956, 9.769, 17.747], [10.587, 3.001, 22.812], [2.748, 8.25, 21.709], [7.719, 8.15, 19.604], [1.381, 4.749, 23.18], [3.861, 6.5, 21.424], [10.206, 6.641, 17.743], [6.582, 6.502, 21.23], [9.44, 1.252, 23.24], [4.188, 4.751, 23.238], [9.109, 6.504, 21.428], [9.533, 8.282, 15.978], [6.248, 2.999, 19.122], [8.187, 6.811, 15.164], [1.38, 8.251, 23.182], [3.872, 6.638, 13.849], [6.581, 10.001, 21.231], [6.166, 10.09, 19.18], [2.176, 6.272, 17.407], [1.14, 6.504, 19.178], [1.334, 3.0, 21.224], [6.629, 1.25, 23.187], [3.863, 3.001, 21.424], [9.44, 8.253, 23.241], [5.335, 3.0, 22.814], [7.618, 1.213, 19.487], [7.998, 1.252, 21.716], [4.187, 1.252, 23.237], [0.83, 2.313, 13.889], [4.857, 10.233, 14.608], [8.0, 4.752, 21.714], [3.942, 4.847, 15.679], [6.327, 6.509, 19.078], [0.959, 9.978, 19.151], [1.332, 10.0, 21.225], [7.701, 4.884, 19.552], [1.332, 6.501, 21.225], [9.441, 4.753, 23.24], [0.662, 6.305, 15.878], [7.996, 8.252, 21.717], [2.75, 4.749, 21.709], [10.412, 1.262, 19.206], [1.2, 2.508, 15.834], [3.703, 4.756, 17.833], [4.696, 10.214, 17.499], [5.332, 10.0, 22.815], [2.476, 8.219, 19.493], [2.466, 1.159, 19.37], [2.485, 4.84, 19.587], [8.947, 4.735, 17.845], [2.749, 1.251, 21.708], [10.585, 6.501, 22.812], [10.404, 4.711, 19.312], [6.629, 4.75, 23.184], [10.242, 3.098, 17.297], [5.332, 6.499, 22.814], [6.584, 3.0, 21.23], [5.131, 6.484, 15.436], [7.605, 3.186, 17.621], [3.998, 8.193, 16.084], [4.187, 8.251, 23.236], [5.171, 4.757, 19.339], [1.38, 1.252, 23.18], [10.356, 8.228, 19.542], [1.481, 4.542, 15.354], [7.371, 9.647, 17.628], [0.946, 2.975, 19.151], [3.86, 10.001, 21.425], [9.109, 10.002, 21.428], [6.628, 8.251, 23.189], [7.252, 0.763, 15.716], [10.472, 0.83, 15.951], [1.349, 10.22, 14.058], [9.338, 5.292, 15.9], [2.293, 3.152, 17.671], [10.994, 9.501, 15.94], [2.917, 5.002, 14.018], [1.499, 4.547, 10.465], [7.81, 0.979, 12.024], [3.262, 9.01, 13.992], [6.109, 9.921, 15.868], [5.106, 8.302, 19.137], [3.68, 8.553, 17.806], [8.978, 8.186, 18.155], [4.781, 2.966, 17.578], [5.098, 1.304, 19.351], [8.699, 1.183, 17.361], [7.726, 6.63, 17.496], [1.938, 9.496, 17.376], [3.631, 1.525, 17.806], [2.804, 1.316, 16.183], [6.614, 8.18, 15.306], [6.73, 5.608, 14.768], [4.978, 6.383, 17.504]]}, "run_times": ["melt and quench of 2 cells with the learned potential PET-MAD, 64 runs (168 atoms): 2,931 to 5,860 s each on 4 vCPUs (AMD EPYC).", "r²SCAN relaxation, 128 runs (168 atoms): 215 to 11,271 s each on 16 vCPUs (AMD EPYC, Intel Xeon).", "HSE06 single point, 4 runs (168 atoms): 455 to 694 s each on 16 vCPUs (AMD EPYC)."]}